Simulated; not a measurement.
{"formula": "Pu(HF2)F2", "space_group": "Cmcm", "property": "relaxed structure and formation energy", "method": {"name": "r²SCAN", "program": "dft", "known_error": "On compounds of Pa to Cm in our tests, with or without rVV10, it missed over 50 measured formation enthalpies by 0.07 to 0.08 eV per atom and 147 volumes by 2.2% on average."}, "notes": ["A learned potential took the relaxation's first steps, and DFT finished it. No distortion of lower symmetry was looked for, except any that an order of spins or orbitals brings, so the crystal may be unstable against one.", "The values with spin–orbit coupling rest on a further run, with no atom moved and the spins started along c. All the others leave it out. With Pa to Cm we haven't tested the coupling's effect on the formation energy against measurement, and it can differ much between functionals and between programs.", "The hull is built from a list of measured and predicted phases of these elements, in the same method. Most of those were relaxed by a learned potential and then loosely by DFT, which in a few left the potential's cell as it was.", "In our tests the cohesive energies of Th to Cm missed by up to 1 eV per atom.", "The density takes Pu's mass number as 244.", "A label such as F1 counts that element's sites, in the structure's order.", "The formation energy is relative to distorted δ-Pu (not its usual form, antiferromagnetic in r²SCAN, unlike the real metal), H₂ molecules and F₂ molecules.", "Our list of phases has no other structure of this formula, so none was compared.", "A partly filled 5f shell has several states in r²SCAN, and a calculation can end in one that is up to 0.1 eV per atom above the lowest, with another gap and another ranking of the magnetic orders.", "The moments on plutonium are the spins alone, without the orbital moment, which opposes the spin and is usually as large or larger. The real moments on plutonium, and their order, may be quite different, or they may vanish. With five 5f electrons plutonium's real moment is about 1 μB at most, and with six it is zero, so a larger spin here doesn't mean a larger real moment.", "Plutonium has no stable isotope, so this crystal is radioactive.", "r²SCAN can choose the wrong magnetic order, or give one to a crystal that really has none."], "values": {"formation_energy_eV_per_atom": -3.29, "energy_above_hull_meV_per_atom": 54, "cohesive_energy_eV_per_atom": 4.81, "band_gap_eV": 0.74, "gap_is_direct": true, "least_direct_gap_eV": 0.74, "density_g_per_cm3": 6.38, "volume_Å3_per_atom": 13.93, "magnetic_order": "antiferromagnetic", "kind_of_order_is_decided_in_this_method": true, "net_moment_μB_per_formula_unit": 0.0, "formation_energy_with_spin_orbit_eV_per_atom": -3.272, "band_gap_with_spin_orbit_eV": 0.73, "dimensions_of_bonding": 3, "is_polar": false, "nearest_neighbours_Å": {"H–F": 1.12, "Pu–F": 2.29}, "neighbours": {"Pu": "9 F at 2.29 to 2.60 Å", "H": "2 F at 1.12 and 1.15 Å (180° apart)", "F1": "1 H at 1.12 Å and 1 Pu at 2.29 Å", "F2": "1 H at 1.15 Å and 2 Pu at 2.60 Å (Pu–F–Pu 95°)", "F3": "3 Pu (2 at 2.39 and 1 at 2.45 Å)"}, "shortest_distances_of_other_pairs_Å": {"Pu–Pu": 3.83}, "lowest_mixture_of_other_formulas": [{"formula": "PuF3", "space_group": "P6_3cm", "share_of_atoms": 0.667, "formation_energy_eV_per_atom": -4.194, "structure_is_by_analogy": true}, {"formula": "HF", "space_group": "Cmc2_1", "share_of_atoms": 0.333, "formation_energy_eV_per_atom": -1.647, "structure_is_from": "our own calculations"}], "energy_above_that_mixture_meV_per_atom": 54}, "structure": {"cell": {"a": 3.835, "b": 12.62, "c": 6.905}, "sites": [["Pu", "4c", 0, 0.2179, 0.25], ["H", "4c", 0, 0.9483, 0.25], ["F", "4c", 0, 0.0367, 0.25], ["F", "4c", 0, 0.8572, 0.25], ["F", "8f", 0, 0.318, 0.5533]], "relaxed_in": "r²SCAN", "before_relaxation": {"source": "a calculated one from the Alexandria database", "space_group": "P2_1/m", "cell": {"a": 3.864, "b": 6.994, "c": 6.517, "beta": 103.77}, "sites": [["Pu", "2e", 0.2276, 0.25, 0.4445], ["H", "2e", 0.9572, 0.25, 0.9057], ["F", "2e", 0.0795, 0.25, 0.0823], ["F", "2e", 0.8455, 0.25, 0.7251], ["F", "4f", 0.3033, 0.5534, 0.6321]]}}, "notes_on_the_results": {"notes": ["The crystal's relaxation began in space group P2_1/m with 12 atoms in the primitive cell, and ended within 0.03 Å of the higher symmetry of space group Cmcm.", "Through its 9 F, Pu shares faces with 2 Pu, and edges with 4 Pu.", "The band gap is direct, at the zone-boundary point k = (0.5, 0.5, 0.5). r²SCAN puts the filled 5f levels of plutonium too high and the empty ones too low, so the real gap may be much wider than r²SCAN's, as it was by 1.5 to 2 eV in our tests of three dioxides. Here k is in the reciprocal axes of the conventional cell."]}, "run_times": {"relaxation_and_ground_state": ["The learned potential PET-OMat, first guess at the structure, which DFT may not use (12 atoms): 12 s on 4 vCPUs (AMD EPYC).", "r²SCAN single point, 8 runs (12 atoms, spin-polarised): from 55 s to 1.7 min (both of those: 120 k-points, light settings) on 4 vCPUs (Intel Xeon), summing to 9.1 min.", "r²SCAN single point, 20 runs (spin-polarised): from 14 s (24 atoms, 60 k-points, light settings) to 51 s (12 atoms, 240 k-points) on 16 vCPUs, summing to 9.2 min.", "r²SCAN relaxation, 7 runs (spin-polarised): from 50 s (12 atoms, 240 k-points, 2 steps) to 7.1 min (12 atoms, 126 k-points, 18 steps) on 16 vCPUs, summing to 22 min.", "r²SCAN single point with band energies, 2 runs (12 atoms, 240 k-points, spin-polarised): 70 s (bands at 46 k-points) and 1.9 min (bands at 228 k-points) on 16 vCPUs (Intel Xeon).", "r²SCAN single point with band energies (12 atoms, 72 k-points, bands at 13 k-points, spin-polarised): 97 s on 4 vCPUs (Intel Xeon).", "r²SCAN+SOC single point with band energies (12 atoms, 72 k-points, bands at 13 k-points): 2.5 min on 16 vCPUs (Intel Xeon).", "Together these used 10 vCPU-hours."]}}